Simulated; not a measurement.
{"formula": "Zr8C3N3S2", "space_group": "P-3m1", "property": "electric field gradients and quadrupole couplings", "method": {"name": "r²SCAN", "program": "dft", "known_error": "In our tests on 74 crystals, 83 quadrupole couplings of various elements lay typically 10% from the measured ones, and within 25% four times in five, though small ones can be far off."}, "notes": ["The gradients are for atoms at rest. Vzz is the tensor's principal value of largest size. A coupling is the size of eQVzz/h, for the isotope's tabulated quadrupole moment Q (Stone, IAEA, INDC(NDS)-0833, 2021). A site's number counts its element's sites in the structure's order."], "values": {"sites": {"Zr1": {"Vzz_1e21_V_per_m2": 2.67, "asymmetry": 0.0, "isotope": "91Zr", "quadrupole_coupling_size_MHz": 11.4, "highest_NQR_line_MHz": 3.41}, "Zr2": {"Vzz_1e21_V_per_m2": 0.54, "asymmetry": 0.0, "isotope": "91Zr", "quadrupole_coupling_size_MHz": 2.29, "highest_NQR_line_MHz": 0.687}, "Zr3": {"Vzz_1e21_V_per_m2": 0.78, "asymmetry": 0.0, "isotope": "91Zr", "quadrupole_coupling_size_MHz": 3.32, "highest_NQR_line_MHz": 0.996}, "Zr4": {"Vzz_1e21_V_per_m2": 1.88, "asymmetry": 0.0, "isotope": "91Zr", "quadrupole_coupling_size_MHz": 8.01, "highest_NQR_line_MHz": 2.4}, "C1": {"Vzz_1e21_V_per_m2": 0.75, "asymmetry": 0.0}, "C2": {"Vzz_1e21_V_per_m2": 0.68, "asymmetry": 0.0}, "N1": {"Vzz_1e21_V_per_m2": -0.96, "asymmetry": 0.0, "Vzz_axis": "along c", "isotope": "14N", "quadrupole_coupling_size_MHz": 0.476, "highest_NQR_line_MHz": 0.357}, "N2": {"Vzz_1e21_V_per_m2": 0.09, "asymmetry": 0.0, "Vzz_axis": "along c", "isotope": "14N", "quadrupole_coupling_size_MHz": 0.044, "highest_NQR_line_MHz": 0.033}, "S": {"Vzz_1e21_V_per_m2": 3.59, "asymmetry": 0.0, "isotope": "33S", "quadrupole_coupling_size_MHz": 6.03, "highest_NQR_line_MHz": 3.02}}}, "structure": {"cell": {"a": 3.353, "c": 22.795}, "sites": [["Zr", "2c", 0, 0, 0.172], ["Zr", "2c", 0, 0, 0.3343], ["Zr", "2d", "1/3", "2/3", 0.0574], ["Zr", "2d", "1/3", "2/3", 0.4412], ["C", "1a", 0, 0, 0], ["C", "2d", "1/3", "2/3", 0.8788], ["N", "1b", 0, 0, 0.5], ["N", "2d", "1/3", "2/3", 0.6116], ["S", "2d", "1/3", "2/3", 0.2544]], "relaxed_in": "r²SCAN", "starting_structure": "a calculated one from the Open Quantum Materials Database"}, "ground_state": {"method": "r²SCAN", "program": "dft", "energy_above_hull_meV_per_atom": 82, "magnetic_order": "none"}, "notes_on_the_results": {"notes": ["By Löwdin's projections, N1's p orbital along the axis of Vzz holds 1.45 electrons, and the two across it 1.42 each on average; N2's p orbital along the axis of Vzz holds 1.41 electrons, and the two across it 1.40 each on average. These counts move charge from anions to cations, so they compare only between sites with like neighbours, and to about 0.03 electron. In our tests an imbalance of under 0.2 electron followed the gradient poorly.", "At Zr1, Zr2, Zr3, Zr4, C1, C2 and S, a coarser mesh of k-points may change the gradient by up to a quarter, or by 0.04 × 10²¹ V/m² where it is small."]}, "run_times": {"this_property": ["r²SCAN single point with electric field gradients, 2 runs (16 atoms): 5 s (450 k-points) and 19 s (900 k-points) on 16 vCPUs.", "r²SCAN single point (16 atoms, 450 k-points): 17 s on 16 vCPUs (Intel Xeon).", "Together these used 11 vCPU-minutes."]}}